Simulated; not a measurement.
{"formula": "Ti2Ni2Sn", "space_group": "P4_2/mnm", "property": "Raman spectrum", "method": {"name": "harmonic modes at Γ, from force constants by perturbation theory in r²SCAN", "program": "The DFT code, with our own scripts for the modes and their symmetries", "known_error": "In our tests on 8 metals, half of 23 measured Raman lines were met within 2.1%, but three were 13 to 15% off."}, "notes": ["The lines' areas aren't calculated.", "The k-points can move a metal's low modes far: in our tests a denser mesh raised one by half in one metal, and made a large imaginary one real in another.", "The values leave out spin–orbit coupling."], "caution": "Some of these results are doubtful; see the notes after them.", "structure": {"cell": {"a": 6.767, "c": 6.413}, "sites": [["Ti", "4f", 0.1453, 0.1453, 0], ["Ti", "4g", 0.3168, 0.6832, 0], ["Ni", "8j", 0.3722, 0.3722, 0.2056], ["Sn", "4d", 0, 0.5, 0.25]], "relaxed_in": "r²SCAN", "starting_structure": "a calculated one from the Materials Cloud three-dimensional crystals database, as copied in the data set Massive Atomic Diversity"}, "values": {"lines_allowed_by_symmetry": 20, "strongest_line_cm-1": null, "strongest_line_percent_of_area": null, "strongest_line_efficiency_1e-9_per_cm_per_sr": null, "total_efficiency_1e-9_per_cm_per_sr": null, "lines": [{"frequency_cm-1": 114, "symmetry": "B1g", "kinetic_energy_and_motion": "Sn 76%, Ti 23%"}, {"frequency_cm-1": 120, "symmetry": "Eg", "kinetic_energy_and_motion": "Ni 77%"}, {"frequency_cm-1": 125, "symmetry": "Eg", "kinetic_energy_and_motion": "Sn 70%, Ni 20%"}, {"frequency_cm-1": 136, "symmetry": "Eg", "kinetic_energy_and_motion": "Sn 74%, Ni 23%"}, {"frequency_cm-1": 143, "symmetry": "B2g", "kinetic_energy_and_motion": "Sn 95%"}, {"frequency_cm-1": 154, "symmetry": "B1g", "kinetic_energy_and_motion": "Ni 73%, Ti 27%"}, {"frequency_cm-1": 157, "symmetry": "A1g", "kinetic_energy_and_motion": "Ni 61%, Ti 39%"}, {"frequency_cm-1": 164, "symmetry": "Eg", "kinetic_energy_and_motion": "Ti 79%, Ni 19%"}, {"frequency_cm-1": 170, "symmetry": "Eg", "kinetic_energy_and_motion": "Ni 78%"}, {"frequency_cm-1": 178, "symmetry": "A1g", "kinetic_energy_and_motion": "Ti 70%, Ni 30%"}, {"frequency_cm-1": 195, "symmetry": "B1g", "kinetic_energy_and_motion": "Ti 74%"}, {"frequency_cm-1": 203, "symmetry": "Eg", "kinetic_energy_and_motion": "Ni 68%, Sn 19%"}, {"frequency_cm-1": 204, "symmetry": "B2g", "kinetic_energy_and_motion": "Ni 77%, Ti 19%"}, {"frequency_cm-1": 226, "symmetry": "B2g", "kinetic_energy_and_motion": "Ti 66%, Ni 34%"}, {"frequency_cm-1": 247, "symmetry": "B1g", "kinetic_energy_and_motion": "Ti 76%"}, {"frequency_cm-1": 252, "symmetry": "A1g", "kinetic_energy_and_motion": "Ti 59%, Ni 41%"}, {"frequency_cm-1": 259, "symmetry": "Eg", "kinetic_energy_and_motion": "Ti 70%, Sn 15%"}, {"frequency_cm-1": 264, "symmetry": "B2g", "kinetic_energy_and_motion": "Ti 72%, Ni 28%"}, {"frequency_cm-1": 271, "symmetry": "A1g", "kinetic_energy_and_motion": "Ni 68%, Ti 32%"}, {"frequency_cm-1": 281, "symmetry": "B2g", "kinetic_energy_and_motion": "Ni 59%, Ti 41%"}], "optical_modes_by_where_symmetry_allows_them": {"Raman": "4A1g + 4B1g + 5B2g + 7Eg", "infrared": "4A2u + 8Eu", "neither Raman nor infrared": "2A1u + 3A2g + 4B1u + B2u"}}, "ground_state": {"method": "r²SCAN", "program": "dft", "energy_above_hull_meV_per_atom": 13, "magnetic_order": "none"}, "notes_on_the_results": {"notes": ["In r²SCAN the crystal has no gap, so any laser would be in resonance.", "A separate calculation of its harmonic spectrum, by frozen waves, found no imaginary mode at its own wavevectors.", "The remaining notes are on the crystal's structure and ground state.", "Learned potentials relaxed some other structures of this formula and put them higher, and DFT didn't calculate them, so one may still be lower."]}, "run_times": {"this_property": ["r²SCAN DFPT Γ-point phonons with their ground state (20 atoms, 288 k-points): 51 min on 16 vCPUs (AMD EPYC)."]}}